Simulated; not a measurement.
{"series": "SiH4* + F* → SiH3* + HF* on NbSi₂(10-12)", "what_changes": "the layer that covers the face", "about": "These values are gathered from the members' own records, and the series may have further members that aren't given here. A pair of members is compared in the methods that have both. The methods disagree on it if two put it in opposite orders, each by more than any stated margin, and it's otherwise too close to tell if one is within that margin. Signs are counted likewise. A percentage is null where the mean size is within the margin. Agreement between methods doesn't show that they're right.", "quantities": [{"quantity": "the top above the reactants, in eV", "methods_and_checks": ["Plane-wave PAW DFT. rev-vdW-DF2 made the structures and vibrations, from starts that learned potentials proposed, and r²SCAN+rVV10, optB88-vdW and RPBE are single points on those structures. optB88-vdW is close kin to rev-vdW-DF2, so their agreement shows little. RPBE has no dispersion, so it binds large fragments too weakly, to the slab and to each other. A star marks what is adsorbed. Energies are electronic, with no zero-point energy unless they say so. PET-MAD ran with D3 dispersion. A covered cell keeps its whole layer, and no barrier to getting through that is counted. Against 15 barriers of small molecules on Ru, Rh, Ir and NiAl, derived from measurements (three are those of functionals that match molecular beams, one of them RPBE), the mean absolute error was 0.41 eV (46% of the mean size) in rev-vdW-DF2, 0.50 (55%) in r²SCAN+rVV10, 0.35 (39%) in optB88-vdW and 0.16 (18%) in RPBE. On average rev-vdW-DF2 put the 7 from the gas 0.56 eV (77%) too low, the 5 splittings on the surface 0.29 eV (31%) too low and the 3 recombinations 0.28 eV (22%) too high. In rev-vdW-DF2, 29 differences between them of over 0.2 eV (0.87 on average) were 58% off, and 86% had the right sign. So rev-vdW-DF2 missed our pass mark (0.2 eV and 25%, with differences under 50% off and 85% right in sign). RPBE met it. Trends between faces are barely tested. No measured case had a halogen, a precursor or a large ligand, or was on Mo or a silicide. That check is of clean faces. Among spectators only two values were checked, water's binding among O on Ru and CO's barrier to burning among O on Rh (with 0.44 of a layer, against the measured 0.5), and the mean absolute error was 0.18 eV (20% of the mean size) in rev-vdW-DF2, 0.33 (37%) in r²SCAN+rVV10, 0.18 (21%) in optB88-vdW and 0.27 (30%) in RPBE. These are too few for a pass."], "members": [{"member": "none", "rev-vdW-DF2": 1.56, "r²SCAN+rVV10": 1.75, "optB88-vdW": 1.65, "RPBE": 1.48}, {"member": "F*, 25 in the cell, or 16.3 a nm²", "note": "On the lowest proposed path DFT couldn't converge this step's saddle, so the barrier is only an estimate, which may be too high or too low. Its own record lists doubts. ", "rev-vdW-DF2": 2.98, "r²SCAN+rVV10": 3.32, "optB88-vdW": 3.23, "RPBE": 2.88}], "agreement": {"margin": 0.05, "all methods but RPBE": {"on_each_member's_sign": {"agree": 2, "disagree": 0}, "on_each_pair's_order": {"agree": 1, "disagree": 0}}, "all methods": {"on_each_member's_sign": {"agree": 2, "disagree": 0}, "on_each_pair's_order": {"agree": 1, "disagree": 0}}, "r²SCAN+rVV10 against rev-vdW-DF2": {"on_each_member's_sign": {"agree": 2, "disagree": 0}, "on_each_pair's_order": {"agree": 1, "disagree": 0}, "mean_difference": 0.265, "mean_absolute_difference_as_percent_of_the_mean_size": 11.7, "mean_absolute_difference_in_changes_between_members_as_percent_of_their_mean_size": 10.6}, "optB88-vdW against rev-vdW-DF2": {"on_each_member's_sign": {"agree": 2, "disagree": 0}, "on_each_pair's_order": {"agree": 1, "disagree": 0}, "mean_difference": 0.17, "mean_absolute_difference_as_percent_of_the_mean_size": 7.5, "mean_absolute_difference_in_changes_between_members_as_percent_of_their_mean_size": 11.3}, "RPBE against rev-vdW-DF2": {"on_each_member's_sign": {"agree": 2, "disagree": 0}, "on_each_pair's_order": {"agree": 1, "disagree": 0}, "mean_difference": -0.09, "mean_absolute_difference_as_percent_of_the_mean_size": 4.0, "mean_absolute_difference_in_changes_between_members_as_percent_of_their_mean_size": 1.4}}}]}